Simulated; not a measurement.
{"formula": "La3Cu4P4O2", "space_group": "I4/mmm", "property": "surface energy and work function", "of": {"face": "(1 0 7)", "termination": "Cu, with O at 0.27 Å beneath it as cut"}, "method": {"name": "r²SCAN on a slab", "program": "dft", "known_error": "In our r²SCAN tests, work functions were 0.2 eV too low on average and up to 0.7 (37 faces of 16 crystals), and five elements' mean surface energies within 21% of measurement; compounds' are untested."}, "notes": ["The surface stress is rough: in our test on one face of a metal, it went from 0.8 to 1.9 N/m with the mesh and the thickness.", "The cut breaks 10.1 La–P (3.07 to 3.38 Å), 7.6 La–Cu (3.22 Å), 5.1 Cu–Cu (2.86 Å), 5.1 Cu–P (2.34 to 2.45 Å), 2.5 La–O (2.37 Å) and 1.3 P–P (2.25 Å) bonds per nm², for the two new faces together.", "The slab is bare and stoichiometric. A learned potential (PET-OMat) chose its cut and starting positions, from which r²SCAN relaxed it. A reconstruction may have been missed, and no other thickness was tried."], "structure": {"cell": {"a": 4.042, "c": 26.889}, "sites": [["La", "2a", 0, 0, 0], ["La", "4e", 0, 0, 0.296], ["Cu", "8g", 0, 0.5, 0.0934], ["P", "4e", 0, 0, 0.1369], ["P", "4e", 0, 0, 0.4581], ["O", "4d", 0, 0.5, 0.25]], "relaxed_in": "r²SCAN", "starting_structure": "a calculated one from the Materials Project", "slab": {"atoms": 52, "thickness_A": 11.1, "surface_cell": {"a": 4.04, "b": 19.62, "gamma": 95.9}}}, "values": {"surface_energy_J_per_m2": 0.8, "work_function_eV": 4.03, "tensile_surface_stress_averaged_over_directions_N_per_m": 1.0, "outer_atoms_move_out_from_slab_middle_A": {"Cu": -0.32}}, "ground_state": {"method": "r²SCAN", "program": "dft", "energy_above_hull_meV_per_atom": 0, "magnetic_order": "none"}, "run_times": {"this_property": ["The learned potential PET-OMat, first guess at the structure, which DFT may not use (13 atoms): 9 s on 4 vCPUs (AMD EPYC).", "The learned potential PET-OMat, screening and relaxations of candidate slabs, 3 runs (at most 112 atoms): from 42 s (1 face) to 4.0 min (13 faces) on 16 vCPUs (AMD EPYC), summing to 6.1 min.", "r²SCAN relaxation in a fixed cell, 4 runs (cell with vacuum): from 13 s (13 atoms, 81 k-points, 5 steps) to 3.2 min (78 atoms, 15 k-points, 6 steps) on 16 vCPUs (AMD EPYC), summing to 6.6 min.", "r²SCAN single point, 7 runs: from 28 s (13 atoms, 980 k-points) to 2.4 min (78 atoms, 28 k-points, cell with vacuum) on 16 vCPUs (AMD EPYC), summing to 8.8 min.", "r²SCAN single point (13 atoms, 196 k-points, cell with vacuum): 35 s on 4 vCPUs (AMD EPYC).", "Together these used 5.8 vCPU-hours.", "These runs were for 4 cuts of its faces together."]}}